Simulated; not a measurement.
{"formula": "PdAgAu2Sn6", "space_group": "P2_1/c", "property": "Mössbauer parameters", "of": {"nucleus": "119Sn"}, "method": {"name": "r²SCAN", "program": "dft", "known_error": "In our tests its isomer shifts missed 27 measured ones by 0.12 mm/s on average, and its splittings were typically a quarter off, and too large for tin(II)."}, "notes": ["The parameters are for atoms at rest. Velocities are for the γ ray of 23.87 keV. The splitting has the sign of eQVzz, for the excited level's tabulated quadrupole moment Q of −132 mb (Stone, IAEA, INDC(NDS)-0833, 2021). A site's number counts its element's sites in the structure's order.", "The isomer shift is against CaSnO₃ or SnO₂, from the density at the nucleus by a straight line that is fitted to the measured shifts of 27 sites. How well it ranks similar crystals hasn't been tested.", "Spin–orbit coupling is left out, which can move the gradients at and beside Au and Sn. In our tests it moved some heavy elements' by next to nothing, and Bi's in Bi₂Se₃ by over half.", "Where the asymmetry is near 1, the signs and Vzz's axis say little.", "The remaining notes are on the crystal's structure and ground state.", "r²SCAN puts grey tin, the reference for Sn, about 0.1 eV per atom too far below white tin, the metal (against the real difference in Mehl et al., arXiv:2010.07168). So a metal's formation energy can be about 0.1 eV too high for each Sn atom, as our fit to measured intermetallics also finds, with a wide scatter. That changes its energy above the hull only where elemental Sn is a competing phase."], "structure": {"cell": {"a": 7.138, "b": 6.543, "c": 12.002, "beta": 124.46}, "sites": [["Pd", "2a", 0, 0, 0], ["Ag", "2d", 0.5, 0, 0.5], ["Au", "4e", 0.2118, 0.2109, 0.7361], ["Sn", "4e", 0.0697, 0.1386, 0.4151], ["Sn", "4e", 0.2492, 0.6156, 0.4016], ["Sn", "4e", 0.3959, 0.5922, 0.7394]], "relaxed_in": "r²SCAN", "starting_structure": "a calculated one from the Alexandria database"}, "values": {"sites": {"Sn1": {"isomer_shift_mm_per_s": 2.45, "quadrupole_splitting_mm_per_s": 0.97, "Vzz_1e21_V_per_m2": -11.3, "asymmetry": 0.49, "Vzz_axis": "at 23° to its shortest bond (to Pd)"}, "Sn2": {"isomer_shift_mm_per_s": 2.46, "quadrupole_splitting_mm_per_s": 0.62, "Vzz_1e21_V_per_m2": -7.33, "asymmetry": 0.35, "Vzz_axis": "towards a neighbouring Pd"}, "Sn3": {"isomer_shift_mm_per_s": 2.4, "quadrupole_splitting_mm_per_s": 1.19, "Vzz_1e21_V_per_m2": 12.5, "asymmetry": 0.98}}, "mean_isomer_shift_mm_per_s": 2.44}, "ground_state": {"method": "r²SCAN", "program": "dft", "energy_above_hull_meV_per_atom": 85, "magnetic_order": "none"}, "notes_on_the_results": {"notes": ["At Sn3 the asymmetry is so near 1 that the quadrupole splitting and Vzz have no sign.", "By Löwdin's projections, Sn1's valence shell holds 1.63 s and 2.58 p electrons, of which the p orbital along the axis of Vzz holds 0.93 electrons, and the two across it 0.82 each on average; Sn2's valence shell holds 1.63 s and 2.55 p electrons, of which the p orbital along the axis of Vzz holds 0.88 electrons, and the two across it 0.83 each on average; Sn3's valence shell holds 1.63 s and 2.55 p electrons, of which the p orbital along the axis of Vzz holds 0.95 electrons, and the two across it 0.80 each on average. These counts move charge from anions to cations, so they compare only between sites with like neighbours, and to about 0.03 electron. In our tests an imbalance of under 0.2 electron followed the gradient poorly. In a few test crystals an s electron was worth about +3.6 mm/s of shift, and a p electron −0.4."]}, "run_times": {"this_property": ["r²SCAN single point with electric field gradients, 2 runs (20 atoms): 54 s (200 k-points) and 70 s (420 k-points) on 16 vCPUs (Intel Xeon).", "r²SCAN single point (20 atoms, 200 k-points): 71 s on 16 vCPUs (Intel Xeon).", "Together these used 52 vCPU-minutes."]}}